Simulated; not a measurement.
{"formula": "PdH", "space_group": "Fm-3m", "property": "the elastic constants, and the bulk, shear and Young's moduli", "method": {"name": "small strains, starting from the crystal as relaxed in BEEF-vdW", "program": "VASP 6.6.1", "run_in": "BEEF-vdW", "as_run": ["VASP strained the relaxed crystal, in BEEF-vdW."], "in_general": "The cell is strained slightly along each independent direction, its atoms are relaxed, and the elastic constants are read from the stresses, in the ground state's own method and magnetic order. The moduli are Hill's means for a dense polycrystal at 0 K. They say how a perfect crystal gives at first, and nothing of when it yields or breaks. Our DFT code, VASP or ABINIT gives the forces and stresses, and our own scripts fit the constants to them. Outside our DFT code they also relax the atoms, and they correct VASP's stress for its cutoff."}, "notes": ["VASP strained the relaxed crystal, in BEEF-vdW."], "caution": "Some of these results are doubtful; see the notes after them.", "values": {"bulk_modulus_in_GPa": 158, "shear_modulus_in_GPa": 36, "Young's_modulus_in_GPa": 100}, "structure": {"cell": {"a": 4.162}, "sites": [["Pd", "4a", 0, 0, 0], ["H", "4b", 0.5, 0.5, 0.5]], "relaxed_in": "BEEF-vdW", "starting_structure": "a measured one from the Crystallography Open Database"}, "notes_on_the_results": {"notes": ["Elastic constants in GPa (atoms relaxed under strains of about 2%): C₁₁ = 180, C₁₂ = 147, C₄₄ = 60.4.", "A polycrystal, by Hill's mean: bulk modulus 158 GPa, shear modulus 36.0 GPa, Young's modulus 100 GPa, Poisson's ratio 0.39. The crystal is so anisotropic that the mean is only a rough guide, since Reuss's and Voigt's bounds put the shear modulus between 29.2 and 42.8 GPa."]}, "run_times": {"this_calculation": ["The learned potential PET-OMat, finite-difference Hessian to precondition DFT's relaxation, 2 runs (2 atoms): 1 s each on 4 vCPUs (Intel Xeon).", "VASP, BEEF-vdW relaxation in a fixed cell for the elastic constants, 2 runs (2 atoms, 28×28×28 k-mesh, 1 step): 76 s to 2.6 min each on 16 vCPUs.", "Together these used 63 vCPU-minutes."]}}